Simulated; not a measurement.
{"formula": "Fe3V(PO4)6", "space_group": "R3", "property": "band gap", "method": {"name": "HSE06, without phonons or spin–orbit coupling", "program": "dft", "known_error": "In our tests HSE06 and r²SCAN disagreed on which magnets are half-metals, as on Co₂MnSi and Co₂FeSi, and we have no test of one spin's gap against measurement."}, "notes": ["HSE06 exaggerates a metal's splitting of the spins, and can make a half-metal of one that really has no such gap, or no moments.", "The calculation keeps the crystal's symmetry, so it could miss a gap that needs orbitals or charges to order, or atoms to pair.", "The remaining notes are on the crystal's structure and ground state.", "r²SCAN+U can choose the wrong magnetic order, or give one to a crystal that really has none."], "caution": "The crystal's structure or ground state is in some doubt; see the notes after the results.", "structure": {"cell": {"a": 8.401, "c": 21.751}, "sites": [["Fe", "3a", 0, 0, 0], ["Fe", "3a", 0, 0, 0.2216], ["Fe", "3a", 0, 0, 0.5075], ["V", "3a", 0, 0, 0.7232], ["P", "9b", 0.0469, 0.6688, 0.7794], ["P", "9b", 0.0568, 0.3849, 0.2794], ["O", "9b", 0.0035, 0.8125, 0.0541], ["O", "9b", -0.0139, 0.814, 0.771], ["O", "9b", 0.0711, 0.2152, 0.5589], ["O", "9b", 0.0974, 0.23, 0.2697], ["O", "9b", 0.1274, 0.4831, 0.6166], ["O", "9b", 0.1875, 0.7357, 0.1225], ["O", "9b", 0.1516, 0.488, 0.339], ["O", "9b", 0.1828, 0.7331, 0.8326]], "relaxed_in": "r²SCAN+U (U = 2.5 eV on Fe and 1 eV on V)", "starting_structure": "a calculated one from the Alexandria database"}, "values": {"band_gap_eV": 0.0, "gap_of_one_spin_eV": 3.09, "sizes_of_the_largest_moments_within_atomic_spheres_μB": {"Fe": 4.1, "O": 0.29}}, "ground_state": {"method": "r²SCAN+U", "program": "dft", "energy_above_hull_meV_per_atom": 130, "band_gap_eV": 0.0, "magnetic_order": "ferrimagnetic"}, "notes_on_the_results": {"notes": ["It is a half-metal in HSE06: the majority spin has a gap of 3.09 eV, with the Fermi level about 0.6 eV above the gap's lower edge.", "In r²SCAN+U it is a half-metal too.", "The remaining notes are on the crystal's structure and ground state.", "The Fe ions lie on a symmetry axis and, by a rough count from the net moment, may have their d level partly filled. Uniform strains that split it led to no clearly lower state, but no run started from a Jahn–Teller distortion that alternates from ion to ion. So r²SCAN+U could have missed a gap that needs such a distortion, or an order of the orbitals or charges.", "The ground state's Fermi level lies about 0.5 eV below a gap of about 1.4 eV, with 4 holes between them for every 34 atoms.", "The crystal comes out as a metal with its U, which suits insulators: a U favours moments, and an order of charges or orbitals that would open a gap can be missed."]}, "run_times": {"this_property": ["HSE06 single point with band energies, 2 runs (34 atoms, 50 k-points, bands at 10 k-points, spin-polarised): 16 to 35 min each on 32 vCPUs (AMD EPYC).", "PBEsol+U single point, 2 runs (34 atoms, 9 k-points, spin-polarised): 20 to 21 s each on 4 vCPUs (AMD EPYC).", "PBEsol+U search for the lowest filling of the orbitals (34 atoms, 9 k-points, spin-polarised, light settings): 52 s on 4 vCPUs (AMD EPYC).", "Together these used 27 vCPU-hours."]}}